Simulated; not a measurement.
{"formula": "CoCuZnGa", "space_group": "P4mm", "property": "magnetic moments under pressure", "method": {"name": "r²SCAN, from cells of slightly less and more volume with the shape and atoms relaxed, at 0 K", "program": "dft", "known_error": "In our tests of r²SCAN on three strongly magnetic metals, the net moment's fall with pressure was within 12% of the measured one in two of them, but three times too small in YFe₂, and in 29 crystals whose d ln m/d ln V was 1 or more, another meta-GGA found no magnetic order in half, and typically differed by a factor of two in the rest."}, "notes": ["The remaining notes are on the crystal's structure and ground state.", "r²SCAN puts the magnetic metals Cr, Fe and Co too low in energy beside many of their compounds, so one that has been made can seem unstable, most of all where that element is among its competing phases.", "r²SCAN can give a metal moments that are too large, or that the real one lacks, and can choose the wrong order."], "caution": "The crystal's structure or ground state is in some doubt; see the notes after the results.", "structure": {"cell": {"a": 2.945, "c": 5.673}, "sites": [["Co", "1a", 0, 0, 0], ["Cu", "1a", 0, 0, 0.4939], ["Zn", "1b", 0.5, 0.5, 0.7496], ["Ga", "1b", 0.5, 0.5, 0.2277]], "relaxed_in": "r²SCAN", "starting_structure": "a calculated one from the Alexandria database"}, "values": {"log_moment_slope_with_log_volume": 2.09, "hydrostatic_bulk_modulus_GPa": 141}, "ground_state": {"method": "r²SCAN", "program": "dft", "energy_above_hull_meV_per_atom": 73, "magnetic_order": "antiferromagnetic"}, "notes_on_the_results": {"notes": ["With 2% less and more volume (steps of 0.02 in ln V), and the shape and atoms relaxed, in the same magnetic order, the pressure changes by +2.96 and −2.68 GPa, which is a bulk modulus of 141 GPa. Each 1% of volume changes a by 0.33% and c by 0.33%.", "The integral of the spin density's size, which is 0.34 μB per atom, changes by −4.20% when squeezed and by +4.14% when stretched, so d ln m/d ln V is 2.09.", "The remaining notes are on the crystal's structure and ground state.", "In its magnetic order, a distortion strains the crystal by up to 2.9%, which is averaged out in the structure that is given."]}, "run_times": {"this_property": ["r²SCAN relaxation in a fixed cell, 8 runs (8 atoms, 882 k-points, spin-polarised): from 22 s (3 steps) to 40 s (4 steps) on 16 vCPUs (Intel Xeon), summing to 3.6 min."]}}